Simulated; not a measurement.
{"formula": "KPt2S3", "space_group": "R-3m", "property": "Seebeck coefficient against doping and temperature", "of": {"carriers": "electrons"}, "method": {"name": "Boltzmann equation at a constant relaxation time, on HSE06's bands with spin–orbit coupling, as our own script fitted them to its levels and r²SCAN's", "program": "The DFT code and BoltzTraP2 26.3.1", "known_error": "In our only tests with gaps over 1 eV in r²SCAN, on three oxides and TiCoSb, whose gaps reach 2.2 eV, it fell short of all 14 measured coefficients, typically by a third."}, "notes": ["BoltzTraP2 interpolated the bands from 118 k-points that symmetry leaves distinct, and misses further points near the edges by about 3 meV.", "Each mass is that of one parabolic band with as many electrons and the same conductivity or Seebeck coefficient.", "The values without an axis are for grains of all orientations side by side.", "While one sign of carrier conducts, the coefficient depends on how the relaxation time changes with energy, and not on its length. The second set of values has scattering in proportion to the density of states, which in doped crystals missed measurements by more, nearly always falling short, and sometimes had the wrong sign.", "The highest power factor is sought among the dopings of 10¹⁷ to 10²¹ per cm³ that give the coefficient the carriers' own sign, and leave the Fermi level within 0.5 eV of the gap.", "Doping only moves the Fermi level in the static crystal's bands, which is crude at 10²¹ per cm³. Phonon drag and polarons are left out, and whether the crystal can be so doped or so heated isn't calculated.", "The remaining notes are on the crystal's structure and ground state.", "The gap in r²SCAN is typically 20 to 30% too narrow, by our tests."], "structure": {"cell": {"a": 7.087, "c": 19.208}, "sites": [["K", "6c", 0, 0, 0.194], ["Pt", "3a", 0, 0, 0], ["Pt", "9e", 0.5, 0, 0], ["S", "18h", 0.1704, 0.8296, 0.0613]], "relaxed_in": "r²SCAN", "starting_structure": "a measured one from the Crystallography Open Database"}, "values": {"net_doping_per_cm3": [1e+18, 1e+19, 1e+20, 1e+21], "seebeck_coefficient_microvolt_per_K": {"300 K": [-519, -322, -144, -39], "600 K": [-612, -415, -224, -72], "900 K": [-665, -467, -272, -99]}, "seebeck_coefficient_with_scattering_by_density_of_states_microvolt_per_K": {"300 K": [-464, -270, -100, -5], "600 K": [-553, -356, -167, -28], "900 K": [-605, -407, -214, -55]}, "seebeck_coefficient_by_axis_microvolt_per_K": {"a": {"300 K": [-520, -323, -145, -40], "600 K": [-614, -416, -226, -75], "900 K": [-668, -470, -275, -103]}, "c": {"300 K": [-514, -318, -139, -33], "600 K": [-603, -406, -214, -55], "900 K": [-649, -451, -255, -73]}}, "conductivity_over_relaxation_time_1e18_per_ohm_m_s": {"300 K": [0.054, 0.54, 5.2, 40], "600 K": [0.049, 0.49, 4.8, 37], "900 K": [0.043, 0.43, 4.2, 33]}, "conductivity_over_relaxation_time_by_axis_1e18_per_ohm_m_s": {"a": {"300 K": [0.068, 0.68, 6.5, 52], "600 K": [0.062, 0.62, 6.0, 48], "900 K": [0.055, 0.55, 5.4, 44]}, "c": {"300 K": [0.027, 0.27, 2.5, 17], "600 K": [0.023, 0.23, 2.2, 15], "900 K": [0.019, 0.19, 1.9, 13]}}, "fermi_level_above_the_conduction_band_bottom_eV": {"300 K": [-0.09, -0.03, 0.05, 0.25], "600 K": [-0.24, -0.12, 0.01, 0.23], "900 K": [-0.42, -0.24, -0.05, 0.21]}, "conductivity_mass_in_electron_masses": {"300 K": [0.52, 0.52, 0.54, 0.7], "600 K": [0.57, 0.58, 0.59, 0.76], "900 K": [0.65, 0.65, 0.67, 0.84]}, "seebeck_mass_in_electron_masses": {"300 K": [1.2, 1.2, 1.2, 1.3], "600 K": [1.3, 1.3, 1.3, 1.2], "900 K": [1.3, 1.3, 1.3, 1.2]}, "highest_power_factor_over_relaxation_time_1e10_W_per_m_K2_s": {"300 K": 11, "600 K": 28, "900 K": 41}, "doping_at_that_power_factor_per_cm3": {"300 K": 1e+20, "600 K": 3e+20, "900 K": 4e+20}, "seebeck_coefficient_at_that_power_factor_microvolt_per_K": {"300 K": -131, "600 K": -148, "900 K": -164}, "gap_of_these_bands_eV": 2.03}, "ground_state": {"method": "r²SCAN", "program": "dft", "energy_above_hull_meV_per_atom": 0, "magnetic_order": "none"}, "notes_on_the_results": {"notes": ["The bands are r²SCAN's, corrected by a fit to HSE06's own levels at 34 k-points. Near the edges the fit misses a point that is left out of it by about 6 meV, on average.", "The bands have a gap of 2.03 eV, against a gap of 1.32 eV in r²SCAN with spin–orbit coupling.", "Within 0.3 eV of their bottom, the conduction bands have minima at the zone-boundary point k = (0, 0.5, 1) (3 valleys). Here k is in the reciprocal axes of the conventional cell. Valleys with a barrier of under 15 meV between them count as one."]}, "run_times": {"this_property": ["r²SCAN+SOC single point with band energies, 5 runs (12 atoms, 50 k-points): from 8 s (bands at 4 k-points) to 33 s (bands at 82 k-points) on 16 vCPUs, summing to 88 s.", "Gaussian-process model of a hybrid's correction to the bands, 3 runs: 2 s each on 4 vCPUs (AMD EPYC), summing to 6 s.", "HSE06+SOC single point with band energies, 2 runs (12 atoms, 16 k-points, light settings): 2.5 min (bands at 18 k-points) and 4.0 min (bands at 12 k-points) on 16 vCPUs.", "BoltzTraP2, band interpolation and Boltzmann transport (12 atoms, 13 bands, 118 irreducible k-points): 9 s on 4 vCPUs (AMD EPYC).", "BoltzTraP2, band interpolation and search for valleys (12 atoms, 13 bands, 118 irreducible k-points): 4 s on 4 vCPUs (AMD EPYC).", "Together these used 2.1 vCPU-hours."]}}